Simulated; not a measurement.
{"formula": "Fr2TlVF6", "space_group": "R-3m", "property": "band gap", "method": {"name": "HSE06, without phonons or spin–orbit coupling, but for the values that name the coupling", "program": "dft", "known_error": "In our tests on 44 magnetic insulators of 3d metals, HSE06 missed the measured gap, mostly an edge of absorption, by 0.7 eV on average, and was usually too wide."}, "notes": ["The least direct gap is taken within one spin.", "Excitations within a partly filled d shell can absorb light far below this gap.", "That is with the moments along c, and is only an estimate, since a magnet's band edges may be other states in the two methods.", "Coordinates of k are in the reciprocal axes of the conventional cell.", "The remaining notes are on the crystal's structure and ground state.", "Nearly all the compounds of Fr from which the hull is built are copies of like elements' compounds, so a missing competing phase is likelier than usual.", "r²SCAN+U can choose the wrong magnetic order, or give one to a crystal that really has none.", "With a U, an order of the d orbitals can distort a crystal far more than it really does."], "caution": "The crystal's structure or ground state is in some doubt; see the notes after the results.", "values": {"band_gap_eV": 3.68, "gap_type": "indirect, but nearly direct", "valence_top_at": "zone-boundary point k = (0, 0.5, 1)", "conduction_bottom_at": "zone-boundary point k = (0, 0, 1.5)", "least_direct_gap_eV": 3.7, "least_direct_gap_at": "zone-boundary point k = (0, 0, 1.5)", "band_gap_with_spin_orbit_eV": 3.67, "sizes_of_the_largest_moments_within_atomic_spheres_μB": {"V": 1.56}}, "structure": {"cell": {"a": 6.571, "c": 16.182}, "sites": [["Fr", "6c", 0, 0, 0.2492], ["Tl", "3a", 0, 0, 0], ["V", "3b", 0, 0, 0.5], ["F", "18h", 0.14, 0.86, 0.5698]], "relaxed_in": "r²SCAN+U (U = 1 eV on V)", "starting_structure": "a guess, made by putting other elements into another crystal's structure, with its cell estimated from like compounds, by learned potentials and a fit to DFT's volumes"}, "ground_state": {"method": "r²SCAN+U", "program": "dft", "energy_above_hull_meV_per_atom": 0, "band_gap_eV": 1.87, "band_gap_with_spin_orbit_eV": 1.86, "magnetic_order": "ferromagnetic", "kind_of_order_is_decided_in_this_method": false}, "notes_on_the_results": {"notes": ["Both edges belong to the majority spin.", "The gap with spin–orbit coupling is HSE06's, less the 0.01 eV that the coupling takes from the gap in r²SCAN+U on this structure.", "The remaining notes are on the crystal's structure and ground state.", "The crystal's structure is within 0.1 Å of space group Fm-3m.", "The crystal's relaxation began in space group Fm-3m with 10 atoms in the primitive cell, and didn't keep that symmetry.", "The magnetic order is undecided, since the lowest states are too close to rank with confidence."]}, "run_times": {"this_property": ["HSE06 single point with band energies (10 atoms, 50 k-points, bands at 2 k-points, spin-polarised): 49 s on 16 vCPUs (Intel Xeon)."]}}